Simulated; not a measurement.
{"formula": "Ca3Ag8", "space_group": "Im-3m", "property": "dilute substitutional solute", "of": {"solute": "Mo"}, "method": {"name": "r²SCAN supercell, relaxed in a fixed cell and corrected for its strain", "program": "dft", "known_error": "In pure non-magnetic metals, plain r²SCAN missed 22 measured heats of solution by 0.13 eV on average and up to 0.5, 32 changes of volume by 0.6 Å³ and up to 3.8, with transition metals' the worst, and 18 bindings with a vacancy by 0.07 eV and up to 0.2, and all three heats at saturation were 0.3 to 0.7 eV too high; no compound was checked."}, "notes": ["One atom of Mo took the place of one of Ag or Ca in a supercell of 66 atoms that repeats every 9.9 Å, and the atoms were relaxed in the fixed cell. Each of three unlike sites was calculated.", "An element's sites are numbered in the order in which the structure lists them."], "structure": {"cell": {"a": 9.919}, "sites": [["Ca", "12e", 0.2825, 0, 0], ["Ag", "8c", 0.25, 0.25, 0.25], ["Ag", "24h", 0, 0.3393, 0.3393]], "relaxed_in": "r²SCAN", "starting_structure": "a calculated one from the Materials Project"}, "values": {"replaces": "Ag", "site": ["Ag", "24h", 0, 0.3393, 0.3393], "heat_of_solution_from_its_element_eV": 2.28, "chemical_potential_of_the_replaced_atom_for_that_heat_from_its_element_eV": -0.1, "heat_of_solution_at_saturation_eV": 2.28, "change_of_volume_Å3_per_solute_atom": -2.2, "solute_moment_μB": 2.2}, "ground_state": {"method": "r²SCAN", "program": "dft", "energy_above_hull_meV_per_atom": 38, "magnetic_order": "none"}, "notes_on_the_results": {"notes": ["Its heat of solution on Ag2 is 2.28 eV, counted from bcc Mo (space group Im-3m). By these energies the host lies above a mixture of other phases, and so can't grow in equilibrium. The conditions that those would set stand in for its growth, with a chemical potential, counted from the element at 0 K, of −0.10 eV for Ag. The heat would be 2.76 eV on Ag1 and 3.05 eV on Ca. None of the compounds of Mo that were calculated would form first in that growth, so the heat at saturation is the same. The higher the heat at saturation, the less dissolves. The host lies 38 meV per atom above its competing phases of other formulas, and is taken as level with them for the chemical potentials, which is a convention: setting them by the host and some of those phases could move a heat by many times that much.", "With the Mo on Ag2, relaxing moves the nearest atoms: 8 Ag by 0.02 Å inwards on average; 2 Ca by 0.05 Å outwards. The Mo stays on the site, and as nearest neighbours has 8 Ag at 2.77 to 3.09 Å and 2 Ca at 3.16 Å. By the cell's stress and the host's bulk modulus, each atom of Mo would shrink the crystal by 2.2 Å³, or 10% of a mean atom's volume. The Mo has a moment of 2.21 μB. A real solute's may fluctuate or be screened, which this calculation can't show, and its size and heat depend on it. The cell has a net moment of 2.64 μB, along the solute's.", "On Ag1 the Mo would change the volume by +2.5 Å³, has a moment of 2.52 μB, and has 6 Ag at 2.79 Å. On Ca it would change the volume by −14.5 Å³, has a moment of 3.48 μB, and has 12 Ag at 3.11 to 3.48 Å and 4 Ca at 3.68 Å.", "No site between the atoms was calculated. Each cell was relaxed again after the Mo had been pushed 0.3 Å off its place, so that no symmetry could hold it. That gained no more than 0.02 eV. A lower form may still have been missed. Zero-point motion and the entropy of vibrations are left out."]}, "run_times": {"this_property": ["Choice of a supercell: 2 s on 16 vCPUs (AMD EPYC).", "r²SCAN single point (22 atoms, 300 k-points): 1.8 min on 4 vCPUs (Intel Xeon Platinum 8488C).", "r²SCAN single point, 8 runs: from 31 s (22 atoms, 300 k-points) to 7.2 min (66 atoms, 100 k-points, spin-polarised) on 16 vCPUs, summing to 24 min.", "r²SCAN relaxation in a fixed cell, 12 runs (66 atoms, 16 k-points): from 42 s (4 steps) to 6.3 min (spin-polarised, 5 steps) on 16 vCPUs, summing to 28 min.", "Together these used 14 vCPU-hours.", "Its runs, timed or not, include those on the perfect crystal, but not any shared ones behind its elements' energies and its competing phases."]}}